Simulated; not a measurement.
{"title": "On NiCl₂(10-14), one Ni atom takes 1 SCH₃ in exchange for the surface's halide", "sort": "ligand exchange", "process": "A model of a step in thermal atomic layer etching. Materials and reagents are varied systematically, so this pair needn't be a known or workable etch.", "surface": "NiCl₂(10-14). The reacting atom is one of the top Ni atoms, chosen for its low coordination. It starts with 5 Cl as neighbours, of which no Cl is terminal.", "notation": "Each energy is that of its equation's right side less the left, so it's negative where energy is released. What isn't in square brackets is a gas.", "series": [{"series": "On chlorides, heavier halides and chlorinated surfaces, a metal atom takes 1 SCH₃ in exchange for the surface's halide", "what_changes": "the surface", "here": "NiCl₂(10-14)"}, {"series": "On the (10-14) face of a dichloride of the CdCl₂ type, a metal atom takes 1 SCH₃ in exchange for the surface's halide", "what_changes": "the compound", "here": "NiCl₂"}, {"series": "On NiCl₂(10-14), one Ni atom takes 1 of an anionic ligand in exchange for the surface's halide", "what_changes": "the ligand", "here": "SCH₃"}, {"series": "On NiCl₂(10-14), one Ni atom takes one SCH₃ after another", "what_changes": "their number", "here": 1}], "method": {"slab": "The slab was cut from the crystal, at r²SCAN+rVV10's lattice, as a stoichiometric and nonpolar one whose ending the learned potential PET-MAD chose. Both its sides were relaxed in r²SCAN+rVV10 before its lowest atoms were held. Its ions start in high spin, all parallel. The searches for lower electronic states keep that order, and no Hubbard U is used. For this record DFT relaxed all but the 18 held atoms of the slab's 72 (Ni₂₄Cl₄₈), in a periodic cell of 12.48 by 12.48 Å at 112° (1.44 nm²) that is 27.5 Å high.", "dft": "Plane-wave PAW DFT in our DFT code, with a cutoff of 570 eV (around which the plane waves fade out), the Γ point alone, Gaussian smearing of 0.02 eV and a dipole correction. Each gas is one molecule in a box, at the same cutoff. Structures were converged on r²SCAN+rVV10's own forces, to 0.03 eV/Å unless a doubt says otherwise, by our optimiser, in which a learned potential only chooses the next point. Each energy is then a single point with a search for lower electronic states, magnetic ones included. The values in HSE06-D3(BJ), rev-vdW-DF2, RPBE and ωB97M-V are such single points on r²SCAN+rVV10's structures, and not those methods' own minima or saddles. RPBE has no dispersion term, so can put a state that dispersion binds, as it does a large adsorbed molecule, far too high.", "search": "Each changed surface was searched with the potential PET-MAD-S 1.6, learned from r²SCAN without spin, with D3(BJ) added, in 144 to 480 relaxations from random starts, short hot dynamics, ligands placed anew and hops of anions. That potential was shown Mg in place of Ni, and Zn for the reacting atom. The lowest forms were then annealed and ranked again by a second learned potential, for further starts. Only forms in which every ligand is whole and bonded to the reacting atom, and no other metal atom has moved by over 1.6 Å, were counted. Those counts include a deeper search, from new starts and with more moves of anions, for the surface without its Ni atom and 2 Cl. The vacancy was also searched without the limit on moves, which gained 0.1 eV at most. Molecules' shapes and spins were searched with the learned potential OrbMol-v2. DFT relaxed the lowest one or few of each, and its own lowest is given. A lower form may exist.", "crystal": "The bulk crystal is NiCl₂ in the space group R-3m, relaxed in r²SCAN+rVV10, with a 7×7×7 mesh of k-points. It starts as a ferromagnet, and its largest moment in μB ends at 1.7 in HSE06-D3(BJ), 1.5 in RPBE, 1.4 in rev-vdW-DF2, 1.6 in r²SCAN+rVV10 and 1.7 in ωB97M-V."}, "known_errors": ["This sort missed our check against the temperatures at which chlorosilanes and TiCl₄ begin to etch fluoride powders, which tests only an order. Over 17 cases, the energy of an atom's whole removal from one flat face in r²SCAN+rVV10 put 28 of 38 like pairs (74%) in the measured order, where the mark was 75% and chance gives 50%. Those cases rest on seven slabs, and no other ligand or sort of surface was tested.", "A search with twice the effort and another seed led DFT to a form of one of the changed surfaces over 0.1 eV lower in 11 of 46 repeated cases (by up to 1.33 eV). Those repeats were made without any deeper search. On halides, slabs with 1.5 to 2.1 times the atoms changed 12 cases' energies by 0.076 eV on average (2.1% of their mean size), and by at most 0.22. VASP, on the same structures and where it found the same total moments, changed 26 cases' energies by 0.035 eV on average (1.3% of their mean size), and by at most 0.18. A finer k-mesh changed 24 cases' energies by 0.007 eV on average (0.2% of their mean size), and by at most 0.08.", "With two or more ligands on the atom, one search alone can miss a far lower form. ", "Molecules and crystals passed our check of the changes between like cases, against measured or tabulated enthalpies, which include the vibrations that these energies lack. r²SCAN+rVV10's mean errors, with their shares of the enthalpies' mean size, were 0.17 eV (5%) for 19 sublimations of halides, 0.10 eV (9%) for 13 gaseous dimers and adducts, 0.31 eV (33%) for 9 gas reactions that each exchange two to four F for Cl (half of it from InF₃ alone) and 0.33 eV (35%) for 4 reactions that form gaseous acetylacetonates. In the first two groups its values mostly lie above the enthalpies. On r²SCAN+rVV10's structures the four shares were 4, 8, 50 and 52% in HSE06-D3(BJ); 11, 10, 39 and 46% in rev-vdW-DF2; 43, 42, 41 and 53% in RPBE; 4, 5, 35 and 24% in ωB97M-V.", "Energies are electronic ones, extrapolated to no smearing, with no zero-point, thermal or entropy terms and no spin–orbit coupling. They hold for this slab and coverage, and the slab's size wasn't varied for this case.", "These are differences between minima. No barrier was calculated, nor any decomposition of the ligands, and each gas is the one written molecule, though some would condense or form larger ones."], "values": [{"quantity": "energy to take up the last ligand from its acid", "definition": "[the starting surface] + CH₃SH → [the surface with 1 SCH₃ on its Ni atom and 1 Cl fewer] + HCl", "eV": {"r²SCAN+rVV10": 0.02, "HSE06-D3(BJ)": 0.0, "rev-vdW-DF2": -0.15, "RPBE": 0.23, "ωB97M-V": 0.16}, "agreement": "The 4 methods with dispersion disagree on the sign, and span 0.31 eV."}, {"quantity": "energy for the atom to leave with its ligands", "definition": "[the surface with 1 SCH₃ on its Ni atom and 1 Cl fewer] → [the surface without its Ni atom and 2 Cl] + NiCl(SCH₃)", "eV": {"r²SCAN+rVV10": 3.71, "HSE06-D3(BJ)": 3.7, "rev-vdW-DF2": 3.1, "RPBE": 1.39, "ωB97M-V": 3.79}, "agreement": "The 4 methods with dispersion agree on the sign, and span 0.69 eV, or 19% of r²SCAN+rVV10's value. RPBE, without dispersion, has the same sign as r²SCAN+rVV10."}, {"quantity": "energy for the atom to leave as its plain halide", "definition": "[the starting surface] → [the surface without its Ni atom and 2 Cl] + NiCl₂", "eV": {"r²SCAN+rVV10": 3.42, "HSE06-D3(BJ)": 3.31, "rev-vdW-DF2": 2.75, "RPBE": 1.39, "ωB97M-V": 3.47}, "agreement": "The 4 methods with dispersion agree on the sign, and span 0.72 eV, or 21% of r²SCAN+rVV10's value. RPBE, without dispersion, has the same sign as r²SCAN+rVV10."}, {"quantity": "energy of the whole removal from this site", "definition": "[the starting surface] + CH₃SH → [the surface without its Ni atom and 2 Cl] + NiCl(SCH₃) + HCl", "eV": {"r²SCAN+rVV10": 3.73, "HSE06-D3(BJ)": 3.7, "rev-vdW-DF2": 2.95, "RPBE": 1.62, "ωB97M-V": 3.95}, "agreement": "The 4 methods with dispersion agree on the sign, and span 1.00 eV, or 27% of r²SCAN+rVV10's value. RPBE, without dispersion, has the same sign as r²SCAN+rVV10."}, {"quantity": "energy of the whole removal from the bulk crystal", "definition": "[one Ni atom's share of the bulk crystal] + CH₃SH → NiCl(SCH₃) + HCl", "eV": {"r²SCAN+rVV10": 2.92, "HSE06-D3(BJ)": 2.96, "rev-vdW-DF2": 2.23, "RPBE": 1.12, "ωB97M-V": 3.11}, "agreement": "The 4 methods with dispersion agree on the sign, and span 0.88 eV, or 30% of r²SCAN+rVV10's value. RPBE, without dispersion, has the same sign as r²SCAN+rVV10."}], "states": {"about": "All of these are r²SCAN+rVV10's, unless a key names another method. An atom's number is its place in the cell, and a bonded neighbour is any atom within about 1.3 times the sum of the covalent radii. Atoms' moments are Hirshfeld's. A slab's gap and edges are those of the whole thin slab at its k-points, surface states and underside included, so they aren't the material's own. Where a molecule has no bound empty level, its LUMO is a state of its box. The dipole is the whole cell's, and is positive where its positive end is on top. Numbers differ from state to state. Positions are those of the reacting atom, its ligands and their bonded neighbours, or of the atoms around a vacancy, with the vacuum along +z.", "each": [{"state": "the starting surface", "formula": "Ni₂₄Cl₄₈", "bonded_neighbours_Å": {"Ni23": "Cl61 2.30, Cl66 2.30, Cl48 2.32, Cl58 2.41, Cl57 2.41"}, "bonds_that_tie_it_to_the_surface_Å": {"Ni23": [2.3, 2.3, 2.32, 2.41, 2.41]}, "bader_charges_e": {"Ni23": 1.11}, "moments_muB": {"cell": 48.0, "Ni23": 1.62, "sizes on the other Ni": "1.59 to 1.62"}, "gap_eV": {"r²SCAN+rVV10": 1.77, "HSE06-D3(BJ)": 3.66}, "band_edges_from_the_vacuum_eV": {"r²SCAN+rVV10": {"highest_filled": -6.74, "lowest_empty": -4.97}, "HSE06-D3(BJ)": {"highest_filled": -7.54, "lowest_empty": -3.88}}, "dipole_e_Å": 0.0, "positions_Å": "Ni23 9.66 1.98 13.49; Cl48 9.74 2.10 11.17; Cl57 9.17 4.34 13.56; Cl58 12.03 2.41 13.56; Cl61 10.26 -0.20 13.86; Cl66 7.41 1.73 13.87"}, {"state": "the surface with 1 SCH₃ on its Ni atom and 1 Cl fewer", "formula": "Ni₂₄CH₃SCl₄₇", "other_starts_relaxed_by_dft_lie_higher_by_eV": [0.0, 0.07, 0.07, 0.15], "bonded_neighbours_Å": {"Ni23": "Cl65 2.30, Cl48 2.34, Cl60 2.34, Cl57 2.48, S72 2.30"}, "bonds_that_tie_it_to_the_surface_Å": {"Ni23": [2.3, 2.34, 2.34, 2.48]}, "ligands'_bonds_to_metal_atoms_Å": ["SCH₃: S72–Ni19 2.36, S72–Ni23 2.30, S72–Ni24 2.30"], "rise_from_its_starting_place_Å": -0.02, "bader_charges_e": {"Ni23": 1.05, "S72": -0.43, "sum over the ligands": -0.31}, "moments_muB": {"cell": 48.0, "Ni23": 1.59, "S72": 0.24, "sizes on the other Ni": "1.56 to 1.62"}, "gap_eV": {"r²SCAN+rVV10": 1.47, "HSE06-D3(BJ)": 3.27}, "band_edges_from_the_vacuum_eV": {"r²SCAN+rVV10": {"highest_filled": -6.18, "lowest_empty": -4.71}, "HSE06-D3(BJ)": {"highest_filled": -6.9, "lowest_empty": -3.62}}, "dipole_e_Å": 0.27, "positions_Å": "Ni19 12.10 2.52 11.20; Ni23 9.58 1.87 13.47; Ni24 12.45 -0.06 13.47; Cl48 9.71 2.08 11.14; Cl57 9.14 4.31 13.57; Cl60 10.14 -0.39 13.73; Cl65 7.32 1.70 13.86; S72 11.86 2.16 13.52; C73 12.51 3.12 14.90; H74 12.18 2.64 15.82; H75 13.59 3.14 14.84; H76 12.12 4.14 14.84"}, {"state": "CH₃SH", "formula": "CH₄S", "bonded_neighbours_Å": {"H1": "S2 1.34"}, "bader_charges_e": {"H1": -0.06, "S2": 0.02}}, {"state": "HCl", "formula": "HCl", "bonded_neighbours_Å": {"H1": "Cl2 1.28"}, "bader_charges_e": {"H1": 0.29, "Cl2": -0.29}}, {"state": "the surface without its Ni atom and 2 Cl", "formula": "Ni₂₃Cl₄₆", "other_starts_relaxed_by_dft_lie_higher_by_eV": [0.0, 1.11], "bonded_neighbours_Å": {"Cl47": "Ni19 2.32, Ni16 2.32", "Cl57": "Ni23 2.20, Ni19 2.41", "Cl56": "Ni22 2.20, Ni16 2.41", "Ni23": "Cl57 2.20, Cl59 2.24, Cl60 2.29, Cl58 2.30", "Ni22": "Cl56 2.20, Cl63 2.24, Cl54 2.29, Cl45 2.29", "Cl59": "Ni23 2.24, Ni17 2.34", "Ni21": "Cl52 2.36, Cl53 2.37, Cl55 2.38, Cl58 2.40, Cl33 2.40, Cl60 2.44", "Ni17": "Cl61 2.29, Cl33 2.32, Cl59 2.34, Cl48 2.39, Cl60 2.41"}, "moments_muB": {"cell": 46.0, "sizes on the other Ni": "1.59 to 1.64"}, "gap_eV": {"r²SCAN+rVV10": 1.41, "HSE06-D3(BJ)": 3.27}, "dipole_e_Å": 0.2, "positions_Å": "Ni17 15.47 -1.84 13.50; Ni21 15.00 0.59 11.11; Ni22 6.77 4.25 13.47; Ni23 12.85 0.17 13.47; Cl47 9.73 2.09 11.12; Cl56 8.97 4.28 13.61; Cl57 12.05 2.21 13.61; Cl59 13.18 -2.00 13.97"}, {"state": "NiCl(SCH₃)", "formula": "NiCH₃SCl", "other_starts_relaxed_by_dft_lie_higher_by_eV": [0.49], "bonded_neighbours_Å": {"Ni1": "Cl2 2.06, S3 2.08"}, "bader_charges_e": {"Ni1": 0.8, "Cl2": -0.56, "S3": -0.32}, "moments_muB": {"molecule": 2.0, "Ni1": 1.45, "S3": 0.34, "Cl2": 0.16}, "homo_lumo_gap_eV": {"r²SCAN+rVV10": 1.52, "HSE06-D3(BJ)": 3.0}, "positions_Å": "Ni1 7.79 7.23 7.64; Cl2 9.25 6.47 6.39; S3 6.87 8.27 9.18; C4 8.24 8.93 10.18; H5 7.83 9.70 10.84; H6 8.67 8.13 10.78; H7 9.01 9.37 9.55"}, {"state": "NiCl₂", "formula": "NiCl₂", "bonded_neighbours_Å": {"Ni1": "Cl3 2.04, Cl2 2.04"}, "bader_charges_e": {"Ni1": 0.99, "Cl3": -0.49}, "moments_muB": {"molecule": 2.0, "Ni1": 1.55, "Cl2": 0.22, "Cl3": 0.22}}]}, "run_times": ["r²SCAN+rVV10 relaxation in our DFT code, with the learned potential PET-MAD choosing the steps, 12 runs (69 to 76 atoms): 149 to 742 s each on 16 vCPUs (AMD EPYC, Intel Xeon).", "r²SCAN+rVV10 single point in our DFT code, with a search for lower electronic states, 12 runs (69 to 76 atoms): 85 to 846 s each on 16 vCPUs (AMD EPYC, Intel Xeon).", "search for low forms with the learned potential PET-MAD and D3(BJ), 3 runs (69 to 76 atoms): 716 to 929 s each on 16 vCPUs (AMD EPYC, Intel Xeon).", "search for low forms with the learned potential PET-MAD and D3(BJ), 3 runs (69 to 72 atoms): 618 to 865 s each on 32 vCPUs (AMD EPYC, Intel Xeon).", "rev-vdW-DF2 single point in our DFT code, with a search for lower electronic states, 4 runs (69 to 76 atoms): 80 to 242 s each on 16 vCPUs (AMD EPYC, Intel Xeon).", "RPBE single point in our DFT code, with a search for lower electronic states, 4 runs (69 to 76 atoms): 42 to 80 s each on 16 vCPUs (AMD EPYC).", "HSE06-D3(BJ) single point in our DFT code, with a search for lower electronic states, 3 runs (69 to 72 atoms): 21 to 25 s each on one H200.", "ωB97M-V single point in our DFT code, with a search for lower electronic states, 3 runs (69 to 72 atoms): 49 to 63 s each on one H200.", "anneals by molecular dynamics, and relaxations with a learned potential, and not DFT, 3 runs (69 to 76 atoms): 95 to 121 s each on one shared H100.", "HSE06-D3(BJ) single point in our DFT code, with a search for lower electronic states (76 atoms): 21 s on one H100.", "ωB97M-V single point in our DFT code, with a search for lower electronic states (76 atoms): 44 s on one H100.", "search for a molecule's low forms with the learned potential OrbMol-v2, 4 runs (2 to 7 atoms): 9 to 24 s each on 8 vCPUs (AMD EPYC, Intel Xeon).", "r²SCAN+rVV10 relaxation of a molecule in our DFT code, with the learned potential OrbMol-v2 choosing the steps, 5 runs (2 to 7 atoms): 13 to 197 s each on 16 vCPUs (AMD EPYC, Intel Xeon).", "r²SCAN+rVV10 single point of a molecule in our DFT code, with a search for lower electronic states, 5 runs (2 to 7 atoms): 37 to 593 s each on 8 vCPUs (AMD EPYC, Intel Xeon).", "rev-vdW-DF2 single point of a molecule in our DFT code, with a search for lower electronic states, 4 runs (2 to 7 atoms): 21 to 123 s each on 8 vCPUs (AMD EPYC, Intel Xeon).", "RPBE single point of a molecule in our DFT code, with a search for lower electronic states, 4 runs (2 to 7 atoms): 9 to 67 s each on 8 vCPUs (AMD EPYC, Intel Xeon).", "HSE06-D3(BJ) single point of a molecule in our DFT code, with a search for lower electronic states, 2 runs (2 to 6 atoms): 17 to 25 s each on 8 vCPUs (AMD EPYC).", "ωB97M-V single point of a molecule in our DFT code, with a search for lower electronic states, 2 runs (2 to 6 atoms): 60 to 85 s each on 8 vCPUs (AMD EPYC).", "HSE06-D3(BJ) single point of a molecule in our DFT code, with a search for lower electronic states (7 atoms): 154 s on 16 vCPUs (Intel Xeon).", "ωB97M-V single point of a molecule in our DFT code, with a search for lower electronic states (7 atoms): 331 s on 16 vCPUs (Intel Xeon).", "HSE06-D3(BJ) single point of a molecule in our DFT code, with a search for lower electronic states (3 atoms): 13 s on one H200.", "ωB97M-V single point of a molecule in our DFT code, with a search for lower electronic states (3 atoms): 22 s on one H200.", "r²SCAN+rVV10 single point of the bulk crystal in our DFT code, with a search for lower electronic states (3 atoms): 4 s on 16 vCPUs (AMD EPYC).", "rev-vdW-DF2 single point of the bulk crystal in our DFT code, with a search for lower electronic states (3 atoms): 5 s on 16 vCPUs (AMD EPYC).", "RPBE single point of the bulk crystal in our DFT code, with a search for lower electronic states (3 atoms): 4 s on 16 vCPUs (AMD EPYC).", "HSE06-D3(BJ) single point of the bulk crystal in our DFT code, with a search for lower electronic states (3 atoms): 46 s on 16 vCPUs (AMD EPYC).", "ωB97M-V single point of the bulk crystal in our DFT code, with a search for lower electronic states (3 atoms): 14 s on one H200."]}